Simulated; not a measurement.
{"title": "Infrared bands before and after a step. Later ligand exchange, on amorphous InGaZnO₄ with 6.9 OH per nm²: first HfCl₄ binds at O–H and loses Cl as HCl; and in this step the grafted group loses Cl as HCl to another O–H", "sort": "later ligand exchange", "process": "Steps of this sort occur in a precursor's half-cycle of atomic layer deposition. These molecules and this surface are one of many combinations that were calculated for comparison, and need not be a working process.", "equation": "O–H* + O–HfCl₃* → (O)₂HfCl₂* + HCl", "notation": "A star marks what is bound to the surface. The atoms before a grafted atom count the surface's hydrogens that its ligands have taken, and it may be bonded to more.", "surface": "amorphous InGaZnO₄ with 6.9 OH per nm², carrying the product of O–H* + HfCl₄ → O–HfCl₃* + HCl. Its Hf atom is bonded to one O and one OH of the face's own", "molecules": ["HfCl₄, hafnium tetrachloride", "HCl, hydrogen chloride"], "series": [{"series": "on several surfaces: first HfCl₄ binds at X–H and loses Cl as HCl; and in this step the grafted group loses Cl as HCl to another X–H", "what_changes": "the surface", "here": "amorphous InGaZnO₄ with 6.9 OH per nm²"}, {"series": "on amorphous InGaZnO₄ with 6.9 OH per nm²: first MCl₄ binds at O–H and loses Cl as HCl; and in this step the grafted group loses Cl as HCl to another O–H", "what_changes": "the central atom M", "here": "Hf"}, {"series": "on amorphous InGaZnO₄ with 6.9 OH per nm²: first HfL₄ binds at O–H and loses L as HL; and in this step the grafted group loses L as HL to another O–H", "what_changes": "the ligand L", "here": "Cl"}, {"series": "on amorphous InGaZnO₄ with 6.9 OH per nm²: HfCl₄ loses one Cl after another, the first as it arrives from the gas", "what_changes": "the number of ligands already lost", "here": 1}], "method": {"structures": "The slab was cut from a glass that the learned potential PET-MAD-S 1.6 quenched from the melt, and that r²SCAN+rVV10 relaxed to zero stress. Its lower part is held, and carries three split water molecules. That potential placed the water, and annealed the slab, and r²SCAN+rVV10 then chose among several forms. This is one patch of 1.2 nm² of one glass, whose sites differ from each other and from other patches'. A learned potential (or in a few steps a rule) proposed the step's product, and r²SCAN+rVV10 in our DFT code relaxed it and the surface before the step. Lower forms may exist. The periodic cell is 10.83 by 10.76 Å at 88°, with about 10 Å of vacuum along z. For this record each method relaxed all but the 49 held atoms again, in that same cell, by our quasi-Newton optimiser on VASP's forces, to 0.015 eV/Å unless a doubt says otherwise.", "dft": "Plane-wave PAW DFT in VASP 6.6.1, with a cutoff of 520 eV, the Γ point alone, Gaussian smearing of 0.01 eV, a dipole correction, and no spin unless a note says so. A value is r²SCAN+rVV10's unless it names another method.", "vibrations": "Each method's force constants are from central differences of its forces, at ±0.03 Å, or ±0.015 Å for an H on C, N, O, F or another H. Only the atoms whose positions are listed move: the added and the reacting groups, some other groups whose bond to H the step stretches, shortens or turns, and some of the atoms that hold them. The others are held in place, and atoms that a translation of the slab relates share their constants.", "bands": "A band gathers nearby modes with one assignment, and gives their summed intensity and their mean wavenumber, weighted by the intensities of r²SCAN+rVV10's modes. Another method's modes, and those with every moving H replaced by D, are matched by overlap, and left out where that is poor. Modes under 300 cm⁻¹ aren't given, nor the slab's own, nor most that are dark because like groups move out of phase. A band's coupling is the kinetic energy that the held neighbours would have as free masses, as a share of its own. It's stated from 4%, where the band is less sure, and the band is left out from 8%, or from 30% for a ligand's own motion. Some that are given still lie among the slab's own phonons, and would mix with them.", "assignments": "Our code makes the assignments, by each bond's share of the potential energy and the bends' kinetic energies. Shares are rough for bends, and for bonds in a ring or a bridge, so a name with a share under half is unsure too. “On” lists a group's bonded neighbours, and a dash says nothing of a bond's order. Symmetric and antisymmetric compare a bridge's bonds to like atoms, and otherwise the like bonds of the atom that is named first. A skeletal bend changes the directions of the named atom's bonds to heavy atoms. Its share is scaled down above 1100 cm⁻¹, where such motion is mostly recoil. A group is called hydrogen-bonded if its H points towards a C, N, O or F within 2.2 Å, and weakly so within 2.6 Å. Those limits are 2.3 and 2.9 Å for a heavier chalcogen or halogen, and 1.8 and 2.05 Å for a hydride. A force constant is the Cartesian one between the bond's two atoms, along the bond, and not a valence one.", "intensities": "An intensity is the usual double-harmonic one, per mole of cells, for only the named directions of the field. The normal one is from the slope of the whole cell's dipole, so it includes the slab's screening, and is that for a field in the vacuum. That slope is found from the forces in fields of ±0.1 V/Å in PBEsol, and otherwise from the displacements. The in-plane one sums both directions, from PBEsol's Born charges by perturbation theory, with no dipole correction. These are rough on so few k-points, and what their sum misses zero by is taken off the slab's own heavy atoms. ", "anharmonicity": "“With anharmonicity” is an estimate for stretches of H, which takes each bond as a Morse oscillator whose exponent is from DFT's forces at ±0.06 Å, with one exponent for all of a carbon's H. It's rough for hydrogen-bonded groups."}, "known_errors": ["Against 27 measured bands of groups on oxides and nitrides, mostly as powders or films, r²SCAN+rVV10's wavenumbers (with anharmonicity for stretches of H, and otherwise harmonic) are a median 1.5% off, or 27 cm⁻¹, with 11 too high. 25 are within 6%, and the worst is 9% off. Of 24 differences of 20 cm⁻¹ or more between like bands, 19 have the right sign, and their median error is 60%. 2 more measured bands couldn't be matched with a calculated one. 1 hadn't finished, and couldn't turn the verdict. That missed our marks, which were a median of 2.5%, nine in ten within 6%, four signs in five, and differences to 50%.", "Intensities weren't checked on surfaces. In 21 measured bands of 8 small gases, r²SCAN+rVV10's are a median 18% off, and lie between 0.7 and 1.6 times the measured ones, which are themselves unsure by 10 to 20%.", "On 10 structures, letting one more shell of atoms move moved the bands above 1200 cm⁻¹ by a median of under 0.1% (at most 0.9%), and moved or split the lower ones by a median 0.7% (at most 7.4%). The former's intensities of over 10 km/mol changed by a median of under 1% (at most 87%).", "On 10 structures, a cutoff of 800 eV with finer grids (or on a metal a finer k-mesh and semicore shells) moved the bands above 1200 cm⁻¹ by a median 0.4% (at most 0.9%), and moved or split the lower ones by a median 0.2% (at most 2.1%). The former's intensities of over 10 km/mol changed by a median 3% (at most 25%).", "Wavenumbers are unscaled, and are for this one structure at rest, with its periodic images moving in phase. Overtones, Fermi resonances, line widths, temperature, other conformers and sites, and coupling to groups that are held are all left out."], "before_the_step": {"moving_atoms": "HfInZn₂H₂O₃Cl₃", "modes_given": "11 of 36", "bands": [{"assignment": "O–H stretch of OH on Ga and In", "at": "O82", "modes": 1, "harmonic_per_cm": {"r²SCAN+rVV10": 3784, "rev-vdW-DF2": 3644, "PBEsol": 3679}, "with_anharmonicity_per_cm": 3599, "harmonic_with_D_per_cm": 2755, "bond_Å": {"r²SCAN+rVV10": 0.964, "rev-vdW-DF2": 0.975, "PBEsol": 0.975}, "force_constant_eV_per_Å2": 49.1}, {"assignment": "O–H stretch of hydrogen-bonded OH on Hf and In", "at": "O100", "modes": 1, "harmonic_per_cm": {"r²SCAN+rVV10": 3003, "rev-vdW-DF2": 2900, "PBEsol": 2556}, "with_anharmonicity_per_cm": 2678, "harmonic_with_D_per_cm": 2190, "bond_Å": {"r²SCAN+rVV10": 1.002, "rev-vdW-DF2": 1.013, "PBEsol": 1.036}, "force_constant_eV_per_Å2": 31.3, "hydrogen_bond": "1.61 Å from H to O"}, {"assignment": "bend of OH on Hf and In", "at": "O100", "modes": 1, "harmonic_per_cm": {"r²SCAN+rVV10": 1147, "rev-vdW-DF2": 1112, "PBEsol": 1178}, "harmonic_with_D_per_cm": 831}, {"assignment": "bend of OH on Hf and In", "at": "O100", "modes": 1, "harmonic_per_cm": {"r²SCAN+rVV10": 871, "rev-vdW-DF2": 856, "PBEsol": 961}, "harmonic_with_D_per_cm": 635}, {"assignment": "bend of OH on Ga and In", "at": "O82", "modes": 1, "harmonic_per_cm": {"r²SCAN+rVV10": 853, "rev-vdW-DF2": 831, "PBEsol": 824}, "harmonic_with_D_per_cm": 660}, {"assignment": "Hf–O stretch of O on Hf and two Zn", "at": "O94", "share_percent": 74, "mixed_with": "symmetric Zn–O stretch of O on Hf and two Zn (22%)", "modes": 1, "harmonic_per_cm": {"r²SCAN+rVV10": 722, "rev-vdW-DF2": 706, "PBEsol": 701}, "harmonic_with_D_per_cm": 724, "bond_Å": {"r²SCAN+rVV10": 1.924, "rev-vdW-DF2": 1.935, "PBEsol": 1.932}, "force_constant_eV_per_Å2": 20.8}, {"assignment": "bend of OH on Ga and In", "at": "O82", "share_percent": 39, "mixed_with": "Hf–O stretch of OH on Hf and In (39%)", "modes": 1, "harmonic_per_cm": {"r²SCAN+rVV10": 578, "rev-vdW-DF2": 571, "PBEsol": 574}, "normal_intensity_km_per_mol": {"r²SCAN+rVV10": 2.0, "rev-vdW-DF2": 1.1, "PBEsol": 2.8}}, {"assignment": "Hf–O stretch of OH on Hf and In", "at": "O100", "share_percent": 51, "mixed_with": "bend of OH on Ga and In (19%)", "modes": 1, "harmonic_per_cm": {"r²SCAN+rVV10": 529, "rev-vdW-DF2": 511, "PBEsol": 525}, "bond_Å": {"r²SCAN+rVV10": 2.048, "rev-vdW-DF2": 2.064, "PBEsol": 2.03}, "force_constant_eV_per_Å2": 10.5}, {"assignment": "antisymmetric Zn–O stretch of O on Hf and two Zn", "at": "O94", "share_percent": 79, "coupling_percent": 5, "modes": 1, "harmonic_per_cm": {"r²SCAN+rVV10": 449, "rev-vdW-DF2": 439, "PBEsol": 441}, "harmonic_with_D_per_cm": 446, "normal_intensity_km_per_mol": {"r²SCAN+rVV10": 0.8, "rev-vdW-DF2": 0.4, "PBEsol": 0.4}, "bond_Å": {"r²SCAN+rVV10": 1.97, "rev-vdW-DF2": 1.972, "PBEsol": 1.964}, "force_constant_eV_per_Å2": 5.5}, {"assignment": "Hf–Cl stretch of Cl on Hf", "at": "Cl108", "modes": 1, "harmonic_per_cm": {"r²SCAN+rVV10": 386, "rev-vdW-DF2": 377, "PBEsol": 385}, "harmonic_with_D_per_cm": 386, "bond_Å": {"r²SCAN+rVV10": 2.323, "rev-vdW-DF2": 2.332, "PBEsol": 2.317}, "force_constant_eV_per_Å2": 15.4}, {"assignment": "Hf–Cl stretch of Cl on Hf", "at": "Cl106", "coupling_percent": 14, "modes": 1, "harmonic_per_cm": {"r²SCAN+rVV10": 311, "rev-vdW-DF2": 309, "PBEsol": 304}, "harmonic_with_D_per_cm": 311, "bond_Å": {"r²SCAN+rVV10": 2.425, "rev-vdW-DF2": 2.42, "PBEsol": 2.425}, "force_constant_eV_per_Å2": 8.4}], "strongest_left_out_for_their_coupling": ["In–O stretch of OH on Hf and In", "In–O stretch of OH on Ga and In", "Ga–O stretch of OH on Ga and In", "skeletal bend at Zn on four O", "symmetric Zn–O stretch of O on Hf and two Zn"], "agreement": "rev-vdW-DF2's wavenumbers lie a mean 2.4% below r²SCAN+rVV10's, and it agrees on the order of 12 of 12 pairs of bands 20 to 200 cm⁻¹ apart. PBEsol's wavenumbers lie a mean 1.5% below r²SCAN+rVV10's, and it agrees on the order of 12 of 12 pairs of bands 20 to 200 cm⁻¹ apart.", "positions_Å": "Zn62 9.05 0.22 14.43; In63 12.56 2.76 15.09; Zn73 9.92 -2.27 15.17; O82 12.11 4.67 15.94; O94 9.70 -0.55 16.11; H95 10.17 2.11 15.63; H96 11.72 4.78 16.81; O100 10.90 2.01 16.31; Hf105 11.08 0.19 17.23; Cl106 12.11 -2.00 17.41; Cl107 13.51 0.90 16.72; Cl108 10.24 0.61 19.35"}, "after_the_step": {"moving_atoms": "HfInZn₂HO₃Cl₂", "modes_given": "7 of 30", "bands": [{"assignment": "O–H stretch of OH on Ga and In", "at": "O82", "modes": 1, "harmonic_per_cm": {"r²SCAN+rVV10": 3798, "rev-vdW-DF2": 3659, "PBEsol": 3691}, "with_anharmonicity_per_cm": 3611, "harmonic_with_D_per_cm": 2765, "bond_Å": {"r²SCAN+rVV10": 0.963, "rev-vdW-DF2": 0.974, "PBEsol": 0.974}, "force_constant_eV_per_Å2": 49.6}, {"assignment": "Hf–O stretch of O on Hf and In", "at": "O100", "share_percent": 61, "mixed_with": "In–O stretch of O on Hf and In (19%)", "modes": 1, "harmonic_per_cm": {"r²SCAN+rVV10": 870, "rev-vdW-DF2": 841, "PBEsol": 855}, "harmonic_with_D_per_cm": 870, "bond_Å": {"r²SCAN+rVV10": 1.869, "rev-vdW-DF2": 1.879, "PBEsol": 1.868}, "force_constant_eV_per_Å2": 28.8}, {"assignment": "bend of OH on Ga and In", "at": "O82", "modes": 1, "harmonic_per_cm": {"r²SCAN+rVV10": 824, "rev-vdW-DF2": 804, "PBEsol": 796}, "harmonic_with_D_per_cm": 648}, {"assignment": "Hf–O stretch of O on Hf and two Zn", "at": "O94", "share_percent": 67, "mixed_with": "symmetric Zn–O stretch of O on Hf and two Zn (21%)", "modes": 1, "harmonic_per_cm": {"r²SCAN+rVV10": 706, "rev-vdW-DF2": 686, "PBEsol": 692}, "harmonic_with_D_per_cm": 709, "bond_Å": {"r²SCAN+rVV10": 1.934, "rev-vdW-DF2": 1.946, "PBEsol": 1.938}, "force_constant_eV_per_Å2": 21.4}, {"assignment": "antisymmetric Zn–O stretch of O on Hf and two Zn", "at": "O94", "coupling_percent": 5, "modes": 1, "harmonic_per_cm": {"r²SCAN+rVV10": 433, "rev-vdW-DF2": 418, "PBEsol": 419}, "harmonic_with_D_per_cm": 434, "normal_intensity_km_per_mol": {"r²SCAN+rVV10": 1.7, "rev-vdW-DF2": 0.4, "PBEsol": 0.5}, "bond_Å": {"r²SCAN+rVV10": 1.961, "rev-vdW-DF2": 1.968, "PBEsol": 1.961}, "force_constant_eV_per_Å2": 5.9}, {"assignment": "antisymmetric Hf–Cl stretch of Cl on Hf", "at": "Cl108", "modes": 1, "harmonic_per_cm": {"r²SCAN+rVV10": 376, "rev-vdW-DF2": 367, "PBEsol": 374}, "harmonic_with_D_per_cm": 376, "bond_Å": {"r²SCAN+rVV10": 2.352, "rev-vdW-DF2": 2.36, "PBEsol": 2.345}, "force_constant_eV_per_Å2": 14.0}, {"assignment": "Hf–Cl stretch of Cl on Hf", "at": "Cl107", "coupling_percent": 15, "modes": 1, "harmonic_per_cm": {"r²SCAN+rVV10": 348, "rev-vdW-DF2": 335, "PBEsol": 339}, "harmonic_with_D_per_cm": 351, "bond_Å": {"r²SCAN+rVV10": 2.371, "rev-vdW-DF2": 2.377, "PBEsol": 2.369}, "force_constant_eV_per_Å2": 12.6}], "strongest_left_out_for_their_coupling": ["Ga–O stretch of OH on Ga and In", "bend of OH on Ga and In", "In–O stretch of OH on Ga and In", "symmetric Zn–O stretch of O on Hf and two Zn", "Zn–O stretch of O on Hf and two Zn", "In–O stretch of O on Hf and In"], "agreement": "rev-vdW-DF2's wavenumbers lie a mean 3.1% below r²SCAN+rVV10's, and it agrees on the order of 6 of 6 pairs of bands 20 to 200 cm⁻¹ apart. PBEsol's wavenumbers lie a mean 2.3% below r²SCAN+rVV10's, and it agrees on the order of 6 of 6 pairs of bands 20 to 200 cm⁻¹ apart.", "positions_Å": "Zn62 9.19 0.32 14.53; In63 12.40 2.70 14.96; Zn73 9.91 -2.29 15.05; O82 11.88 4.50 15.94; O94 9.73 -0.63 16.14; H95 11.48 4.58 16.81; O100 12.02 1.36 16.46; Hf105 11.08 0.02 17.36; Cl107 12.56 -1.80 17.68; Cl108 10.05 0.90 19.28"}, "difference_spectrum": {"about": "r²SCAN+rVV10's harmonic spectrum of the moving groups alone, after the step less before, for a field along the normal, with Gaussian lines 20 cm⁻¹ wide at half height. These are its largest peaks above 950 cm⁻¹ that come from the bands given, each as the km/mol of one line of the same height. A band that only shifts makes a loss beside a gain, though one of the two can be too low or too weak to be listed. Gases aren't included. Nor are any groups that were held, whose intensities can change by as much or more, as an adsorbate screens or turns them.", "peaks": [{"per_cm": 3800, "mostly": "O–H stretch of OH on Ga and In"}, {"per_cm": 3781, "mostly": "O–H stretch of OH on Ga and In"}, {"per_cm": 3003, "mostly": "O–H stretch of hydrogen-bonded OH on Hf and In"}, {"per_cm": 1147, "mostly": "bend of OH on Hf and In"}], "held_groups": "By PBEsol's forces in fields of ±0.1 V/Å, and with each bond as a local mode, the held bonds' stretches' summed normal intensity goes from 99 to 116 km/mol for 5 O–H."}, "run_times": ["r²SCAN+rVV10 relaxation in VASP, after a rough warm-up in PBEsol, 2 runs (106 to 108 atoms): 2,947 to 3,442 s each on 32 vCPUs (AMD EPYC).", "r²SCAN+rVV10 force constants and dipole derivatives by finite differences in VASP, after a rough warm-up in PBEsol, 10 runs (106 to 108 atoms): 1,693 to 11,204 s each on 32 vCPUs (AMD EPYC, Intel Xeon).", "rev-vdW-DF2 relaxation in VASP, after a rough warm-up in PBEsol, 2 runs (106 to 108 atoms): 3,690 to 7,405 s each on 16 vCPUs (AMD EPYC, Intel Xeon).", "rev-vdW-DF2 force constants and dipole derivatives by finite differences in VASP, after a rough warm-up in PBEsol, 9 runs (106 to 108 atoms): 1,817 to 10,765 s each on 16 vCPUs (AMD EPYC).", "PBEsol relaxation in VASP, after a rough warm-up in PBEsol, 2 runs (106 to 108 atoms): 1,950 to 3,479 s each on 16 vCPUs (AMD EPYC, Intel Xeon).", "PBEsol force constants and dipole derivatives by finite differences in VASP, after a rough warm-up in PBEsol, 9 runs (106 to 108 atoms): 968 to 9,273 s each on 16 vCPUs (AMD EPYC, Intel Xeon).", "PBEsol Born charges by perturbation theory in VASP, after a rough warm-up in PBEsol, 2 runs (106 to 108 atoms): 7,450 to 10,388 s each on 16 vCPUs (AMD EPYC).", "PBEsol forces in two fields along the normal in VASP, after a rough warm-up in PBEsol, 2 runs (106 to 108 atoms): 686 to 951 s each on 16 vCPUs (AMD EPYC)."]}